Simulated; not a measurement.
{"formula": "Mn3Ta2O8", "space_group": "I4_1/a", "property": "a calculation that gave no result", "of": "relaxed structure and ground state", "method": {"name": "LAK", "program": "VASP 6.6.1", "in_general": "The crystal is relaxed with density functional theory in VASP, a plane-wave PAW code, using LAK, a meta-GGA functional, with spin. DFT starts from a learned potential's guess (PET-MAD or PET-OMat) where that lies near the starting structure, and from the starting structure too where the guess goes far. A few collinear magnetic orders are tried wherever a moment survives, and the relaxation keeps the starting symmetry unless such an order lowers it. All this is at 0 K, for perfectly ordered crystals, without zero-point energy, spin–orbit coupling, a Hubbard U or long-range dispersion forces. VASP gives the energies, forces and stresses, and our own optimiser moves the atoms and the cell, with the stress corrected for the finite cutoff."}, "notes": ["Its times may leave out other runs that it had begun."], "structure": {"relaxed_in": null, "starting_structure": "a measured one from the Crystallography Open Database", "before_relaxation": {"space_group": "I4_1/a", "origin_choice": 2, "cell": {"a": 11.213, "c": 9.772}, "sites": [["Mn", "4a", 0, 0.25, 0.125], ["Mn", "4b", 0, 0.25, 0.625], ["Mn", "16f", 0.1206, 0.0479, 0.4031], ["Ta", "16f", 0.0776, 0.0562, 0.8703], ["O", "16f", 0.0371, 0.3971, 0.0187], ["O", "16f", 0.0491, 0.379, 0.4598], ["O", "16f", 0.0589, 0.4478, 0.7507], ["O", "16f", 0.1828, 0.4632, 0.2421]]}}, "notes_on_the_results": {"notes": ["The electrons did not reach self-consistency."]}, "run_times": {"this_calculation": ["The learned potential PET-OMat, first guess at the structure, which DFT may not use (52 atoms): 11 s on 4 vCPUs (Intel Xeon).", "VASP, LAK single point, 3 runs (52 atoms, spin-polarised): from 35 min (2×2×2 k-mesh, light settings) to 92 min (32 k-points) on 16 vCPUs, summing to 3.6 h.", "The learned potential PET-OMat, finite-difference Hessian to precondition DFT's relaxation (52 atoms): 21 s on 4 vCPUs (AMD EPYC).", "VASP, LAK relaxation (52 atoms, 2×2×2 k-mesh, spin-polarised, 5 steps): 77 min on 16 vCPUs (AMD EPYC).", "VASP, LAK single point, with its SCF unconverged, 8 runs (52 atoms, 2×2×2 k-mesh, spin-polarised, light settings): 33 min to 3.9 h each on 16 vCPUs, summing to 12 h.", "VASP, check of an input that wasn't run, unfinished, 4 runs: 2 s each on 16 vCPUs (AMD EPYC), summing to 8 s.", "VASP, check of an input that wasn't run, unfinished: 2 s on 32 vCPUs (AMD EPYC).", "VASP, LAK single point with band energies, with its SCF unconverged, 2 runs (52 atoms, 32 k-points, spin-polarised): 70 min to 2.0 h each on 32 vCPUs (AMD EPYC).", "Together these used 377 vCPU-hours."]}}